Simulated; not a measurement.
{"formula": "MgGa2SiN4", "space_group": "I-42m", "property": "point defect", "of": {"defect": "Mg vacancy"}, "method": {"name": "DD-RSH-CAM supercell at one k-point, with the atoms held where r²SCAN left them after a search in PBEsol, and corrected for its size", "program": "VASP 6.6.1, with our DFT code for the band gap and the permittivities, and pydefect 0.10.1 for the correction", "known_error": "This sort of defect wasn't checked systematically, but donors' levels deeper than 0.1 eV were 0.4 eV from measured ones on average, and anion vacancies' 0.2 eV."}, "notes": ["Charges from +4 to −2 were calculated, in a supercell of 80 atoms whose images lie 9.6 Å apart. There, at one mean-value k-point, away from Γ, VASP relaxed 42 defect structures with PBEsol, and then, with r²SCAN, the best at each charge that the defect held. A relaxation stops, often at its first step in the second functional, once it is predicted to gain under 4 meV more in the first or 8 meV in the second, and that gain is counted. One that runs out of steps may have up to 50 meV left. The size correction (after Kumagai and Oba) uses a static permittivity of 8.8 to 9.5 by axis.", "At a charge of 0 or above, the vacancy's holes can bond the anions around it in many ways. So further starting structures brought those anions together, or moved one towards the empty site. The most promising new structures, if any, were also relaxed in r²SCAN, and count where it finds them clearly lower. A still lower one isn't ruled out.", "The remaining notes are on the crystal's structure and ground state.", "The gap in r²SCAN is typically 20 to 30% too narrow, by our tests."], "caution": "Some of these results are doubtful; see the notes after them.", "structure": {"cell": {"a": 4.538, "c": 8.505}, "sites": [["Mg", "2a", 0, 0, 0], ["Ga", "4d", 0, 0.5, 0.25], ["Si", "2b", 0, 0, 0.5], ["N", "8i", 0.2211, 0.2211, 0.3793]], "relaxed_in": "r²SCAN", "starting_structure": "a calculated one from the Alexandria database"}, "values": {"host_band_gap_eV": 4.83, "stable_charges": [4, 1, 0, -1, -2], "further_charges_may_be_stable": true, "transition_levels": [{"charges": "+4/+1", "above_valence_band_eV": 0.32, "below_conduction_band_eV": 4.51}, {"charges": "+1/0", "above_valence_band_eV": 1.36, "below_conduction_band_eV": 3.47}, {"charges": "0/-1", "above_valence_band_eV": 2.1, "below_conduction_band_eV": 2.72}, {"charges": "-1/-2", "above_valence_band_eV": 2.47, "below_conduction_band_eV": 2.36}]}, "ground_state": {"method": "r²SCAN", "program": "our DFT code", "energy_above_hull_meV_per_atom": 29, "magnetic_order": "none"}, "notes_on_the_results": {"notes": ["VASP then ran DD-RSH-CAM on eight of the defect's structures and on the perfect cell, with the atoms held. Those are the states that were stable in r²SCAN or might become so, and the hybrid hasn't tested any other charge. The valence-band top is the perfect cell's highest level, moved by r²SCAN's step from its k-point to the true top, and the gap of 4.8 eV is DD-RSH-CAM's by our DFT code. DD-RSH-CAM's share of exact exchange falls from 100% at short range to 21% at long range, which is the inverse of the crystal's electronic permittivity, and is half way between at 0.3 Å.", "As the Fermi level rises through the gap, the defect's charge goes from +4 to +1, then 0, then −1, then −2. (+4/+1) lies 0.32 eV above the valence-band top and 4.51 eV below the conduction-band bottom. It takes more than one electron at once (negative U), and there the charge +3 lies 0.20 eV higher and +2 lies 0.94 eV higher. (+1/0) lies 1.36 eV above the valence-band top and 3.47 eV below the conduction-band bottom. (0/−1) lies 2.10 eV above the valence-band top and 2.72 eV below the conduction-band bottom. (−1/−2) lies 2.47 eV above the valence-band top and 2.36 eV below the conduction-band bottom.", "Counting from the valence-band top, the study from r²SCAN's energies, in HSE06's gap of 4.2 eV, has (+1/0) at 1.05 eV; (0/−1) unsettled at 1.46 eV; (−1/−2) at 2.08 eV. That puts (+1/0) 3.14 eV and (−1/−2) 2.12 eV below HSE06's conduction-band bottom. That study's energy at a charge of −1 isn't plain r²SCAN's, whose self-interaction tends to spread a carrier. The trapped hole's energy is taken from its orbital, as calculated in the same structure without that carrier.", "At a charge of −2, its 4 nearest N (at first 2.06 Å away) move about 0.1 Å outwards. At a charge of −1, with one unpaired electron and 73% of the atoms' spin on one N, its 4 nearest N (at first 2.06 Å away) move about 0.1 Å outwards. At a charge of 0, with two unpaired electrons and 73% of the atoms' spin on two N, its 4 nearest N (at first 2.06 Å away) move about 0.1 Å outwards. At a charge of +1, with three unpaired electrons and 77% of the atoms' spin on four N, its 4 nearest N (at first 2.06 Å away) move about 0.15 Å outwards. At a charge of +4, one N atom nearby moves 2.3 Å, into the empty site, and then has 3 N at 1.51 to 1.74 Å.", "At a charge of +3, DD-RSH-CAM leaves a force of 1.0 eV/Å, net of any in the perfect cell, on an atom of a localised state that misses being stable by 0.20 eV, so that state might gain up to some tenths of an eV by relaxing. With self-interaction taken out, the study in r²SCAN traps a hole 2.08 eV from the valence-band top, at a charge of −1. Methods can differ by half an eV or more on such a carrier, even on one structure.", "Each charge's spin was chosen at a k-point that splits degenerate levels, and in PBEsol unless another came close there, so a higher one may be the true one. At a charge of +4 it has in effect become N on Mg's site beside a vacancy of N. No barrier to that change was calculated, so a plain vacancy may persist, with other levels. Only the nearest neighbours are listed, so longer bonds may be left out.", "The study in r²SCAN has these doubts, which the hybrid hasn't tested. With the Fermi level at the valence-band top, Ga on Mg's site and a distant vacancy of Ga together cost 1.3 eV less, so there this vacancy may turn into such a pair."]}, "run_times": {"this_property": ["Our DFT code, r²SCAN DFPT permittivity and Born charges with their ground state (8 atoms, 5×5×5 k-mesh, further k-points of its own for the field's response): 12 s on 4 vCPUs (AMD EPYC).", "Our DFT code, RPA@r²SCAN dielectric matrix at one q-point with its ground state (8 atoms, 9 k-points, 786 empty bands, 150 eV screening cutoff): 14 s on 4 vCPUs (AMD EPYC).", "Our DFT code, DD-RSH-CAM single point (8 atoms, 75 k-points): 11 s on 16 vCPUs (Intel Xeon).", "Our DFT code, DD-RSH-CAM's screened stand-in single point with band energies (8 atoms, 75 k-points, bands at 3 k-points): 48 s on 16 vCPUs (Intel Xeon).", "Our DFT code, r²SCAN single point (8 atoms, 5×5×5 k-mesh): 7 s on 4 vCPUs (AMD EPYC).", "Our DFT code, HSE06 single point with band energies (8 atoms, 75 k-points, bands at 3 k-points): 24 s on 16 vCPUs (AMD EPYC).", "Our DFT code, r²SCAN single point with band energies (8 atoms, 245 k-points, bands at 4 k-points): 8 s on 4 vCPUs (AMD EPYC).", "Our DFT code, r²SCAN DFPT Γ-point phonons, permittivity and Born charges with their ground state (8 atoms, 5×5×5 k-mesh, further k-points of its own for the field's response): 4 s on one H100 GPU.", "pydefect, finite-size charge corrections, 57 runs: 2 to 5 s each on 4 vCPUs, summing to 2.2 min.", "Its runs, timed or not, include those on the perfect crystal, and the semilocal search for the defect's structures."]}}